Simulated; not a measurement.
{"formula": "Bi2Sb2Te3Se3", "space_group": "R3m", "property": "refractive index and optical absorption", "method": {"name": "r²SCAN+rVV10 by independent particles, moved to HSE06's gap, without excitons, local fields, phonons or spin–orbit coupling", "program": "dft", "known_error": "In our test on PbTe, whose gap spin–orbit coupling nearly closes, this method falsely made it a solar cell of 28% efficiency."}, "notes": ["Local fields would lower the index and the absorption most for light polarised perpendicular to its layers. In our tests on four layered semiconductors, that index less the one within the layers was 0.2 to 0.6 too high, so a large birefringence may be half the real one, and a small one many times too small or of the wrong sign. If p, d or f levels of Bi, Sb and Te form a band edge, spin–orbit coupling mixes them, which can brighten a weak or forbidden transition, though not one that parity forbids.", "The onsets share the error of HSE06's gap. In our tests on 56 compounds of Tl, Pb or Bi, HSE06 without spin–orbit coupling missed the measured gap by 0.5 eV on average, and was usually too wide.", "The remaining notes are on the crystal's structure and ground state.", "The ground state's two gaps alone don't show whether spin–orbit coupling has inverted the bands.", "Without spin–orbit coupling, the gap in r²SCAN+rVV10 of a compound of Pb, Bi or Po can be far wider than the real one, as it is in PbTe and Bi₂Te₃.", "With spin–orbit coupling a gap in r²SCAN+rVV10 is usually too narrow, unless the bands are inverted, so it needn't be nearer the real one than the gap without."], "caution": "Some of these results are doubtful; see the notes after them.", "values": {"refractive_index_at_long_wavelengths": 4.87, "electronic_permittivity": 23.7, "refractive_index_at_589_nm": 5.98, "refractive_index_at_589_nm_by_polarisation": {"across c": 6.14, "along c": 5.83}, "birefringence_at_long_wavelengths": 0.387, "birefringence_at_589_nm": 0.311, "abbe_number": null, "onset_of_direct_absorption_at_1_per_μm_eV": 0.74, "onset_above_band_gap_eV": 0.2, "onset_of_direct_absorption_at_10_per_μm_eV": 1.32, "direct_absorption_at_589_nm_per_μm": 61, "efficiency_of_an_ideal_solar_cell_0.5_μm_thick_by_direct_absorption_percent": 14.8}, "structure": {"cell": {"a": 4.212, "c": 60.521}, "sites": [["Bi", "3a", 0, 0, 0], ["Bi", "3a", 0, 0, 0.4959], ["Sb", "3a", 0, 0, 0.1018], ["Sb", "3a", 0, 0, 0.6058], ["Te", "3a", 0, 0, 0.1924], ["Te", "3a", 0, 0, 0.4069], ["Te", "3a", 0, 0, 0.9106], ["Se", "3a", 0, 0, 0.3023], ["Se", "3a", 0, 0, 0.6919], ["Se", "3a", 0, 0, 0.7984]], "relaxed_in": "r²SCAN+rVV10", "starting_structure": "a calculated one from the Materials Project"}, "ground_state": {"method": "r²SCAN+rVV10", "program": "dft", "energy_above_hull_meV_per_atom": 2, "magnetic_order": "none"}, "notes_on_the_results": {"notes": ["Spin–orbit coupling takes much of HSE06's gap, so this spectrum, which lacks it, may be far from the real one.", "Every transition is moved up by 0.15 eV, which makes the least direct gap 0.54 eV, as in HSE06. That is also its band gap.", "The transition across r²SCAN+rVV10's least direct gap, at Γ, is weak: its Kane energy 2|p|²/m is 0.68 eV, as a mean over polarisations (0.00 across c and 2.0 along c). The first transition at that point whose mean Kane energy is 1 eV or more lies 0.65 eV higher.", "The polarisations' onsets lie close together: their spread, from where one reaches 1 per μm to where all do, is 0.05 eV.", "Up to 8 eV, the mean ε₂, smoothed, has a peak of 47 at 2.5 eV.", "Light of 589 nm lies above the direct gap, so the index there is the real part of a complex one, which we haven't tested and which can change fast with the wavelength. The mean index doesn't rise from 656 nm to 486, where it is 6.53 and 5.31, so it has no Abbe number.", "Sunlight (AM1.5G) offers 65.3 mA/cm² above the band gap of 0.54 eV, of which a film 500 nm thick on a mirror, with no reflection at its front, absorbs 58.3. With only the radiative loss of a perfect absorber with that gap, a film's efficiency would be 14.8%.", "Spin–orbit coupling, which is left out, narrows the least direct gap by 0.48 eV, and may move the onsets by as much. A solar cell's efficiency could be far from this one.", "Spin–orbit coupling may invert these bands, which would make this spectrum's edge false."]}, "run_times": {"this_property": ["HSE06 single point with band energies (10 atoms, 49 k-points, bands at 3 k-points): 44 s on 16 vCPUs (AMD EPYC).", "r²SCAN+rVV10 single point with independent-particle optics, 2 runs (10 atoms, 169 k-points): 77 s (1 k-point for the optics, 14 empty bands) and 10 min (55 empty bands) on 4 vCPUs (AMD EPYC).", "Together these used 59 vCPU-minutes."]}}